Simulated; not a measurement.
{"reaction": "SiI4 → SiI3 + I", "what": "Loss of I from silicon tetraiodide as a radical, in the gas", "about": "Each species is calculated as one uncharged molecule in vacuum, in its lowest form found, whatever its form in a real solid, liquid or vapour. Molecules are chosen to fill series, and some have never been made.", "series": ["Loss of I from MI4 as a radical, in the gas", "Loss of X from SiX4 as a radical, in the gas", "Loss of I from SiIZ3 as a radical, in the gas", "Loss of I from SiIₙH₄₋ₙ as a radical, in the gas", "Loss of I from SiIₙ as a radical, in the gas"], "method": {"program": "The DFT code, in Gaussian basis sets, with all electrons and scalar relativity (X2C).", "structures": "Shapes, conformers and spins were searched with the learned potential OrbMol-v2. The lowest few of each spin were then relaxed in PBE0-D3(BJ), which also gave the harmonic vibrations. That used x2c-TZVPPall on C and H, and the energies' basis on other atoms.", "energies": "Single points on those structures, each with a search for lower electronic states, in x2c-TZVPPall (quadruple zeta from K on) with added diffuse functions, and with no counterpoise correction. Open shells are unrestricted, and so is a singlet where that lowers it. Each species has the spin that is lowest in ωB97M-V, which is the main method. ωB97M(2) is a double hybrid.", "CCSD(T)": "On restricted Hartree–Fock orbitals, in x2c-TZVPPall, plus MP2's change on going to x2c-QZVPPall with added diffuse functions. Hf to Hg instead have cc-pwCVTZ-PP and cc-pwCVQZ-PP, with core potentials. The valence is correlated, with any shells just under it, and the rest is frozen. It isn't extrapolated to a complete basis.", "thermal_terms": "An ideal gas at 1 bar, of rigid rotors with PBE0-D3(BJ)'s unscaled harmonic vibrations. The entropy of modes under about 100 cm⁻¹ is damped by Grimme's formula. Only one conformer counts, so entropies and free energies of floppy molecules are rough. All the methods share these terms, and the spin–orbit shift.", "charges_and_bond_orders": "Intrinsic charges and spin populations come from the DFT code's own form of intrinsic atomic orbitals, and bond orders are Wiberg–Mayer indices in similar orbitals.", "spin_orbit_coupling": "Its shift is that of self-consistent two-component PBE0, in a triple-zeta basis with spin–orbit core potentials on heavy atoms. A light degenerate radical has its first-order lowering instead, and a free F, Cl or Br atom has its hydride's shift plus that lowering (an atom's from the DFT code's built-in PBE atom)."}, "check_against_measurements": "On 36 measured main-group bond enthalpies (nearly all to H, halogens or alkyls, and none of them to Ga or In), ωB97M-V is off by a mean of 10 kJ/mol (3.1%), and passes the marks that were set beforehand. Its changes between like molecules are 18% off, and 40 of the 40 clear ones have the right sign. The other methods' mean errors are PBE0-D3(BJ) 4.7% on 39, r²SCAN-D4 5.4% on 39, ωB97M(2) 3.3%, CCSD(T) 3.3% on 38. Cases that the two ωB97M functionals were probably fitted to don't count for those.", "check_of_the_search": "Of 139 random reactions that were searched again, with 2.5 times the effort and other random starts, 0 of 263 species and 2 of 32 saddles came out over 4 kJ/mol lower. The largest fall in a barrier was 41 kJ/mol (13%). The reaction enthalpies moved by a mean of 0.1 kJ/mol (0.04%). That leaves out 1 whose repeat hadn't ended.", "products_less_reactants": {"enthalpy_at_298_K_kJ_per_mol": {"ωB97M-V": 262.9, "PBE0-D3(BJ)": 262.6, "r²SCAN-D4": 251.2, "ωB97M(2)": 275.0, "CCSD(T)": 269.9}, "agreement": "The 5 values agree on its sign. They span 24 kJ/mol, or 9% of ωB97M-V's.", "its_parts_kJ_per_mol": {"ωB97M-V electronic energy": 296.5, "spin–orbit shift": -31.6, "PBE0-D3(BJ) zero-point energy": -2.9, "heating to 298 K": 1.0}, "PBE0-D3(BJ)_entropy_at_298_K_J_per_mol_K": 154, "ωB97M-V_Gibbs_energy_at_1_bar_kJ_per_mol": {"298 K": 217, "500 K": 184, "700 K": 152}, "D3(BJ)_dispersion's_part_of_PBE0's_value_kJ_per_mol": 12.8}, "the_broken_bond_in_PBE0-D3(BJ)": {"ligand": "I", "distances_Å": {"Si–I": 2.431}, "bond_order": 0.96, "relaxed_force_constant_N_per_m": 180, "ligand's_intrinsic_charge_e": -0.11, "ligand's_Bader_charge_e": -0.51, "electronic_energy_to_part_the_unrelaxed_fragments_kJ_per_mol": 296, "their_relaxation_afterwards_kJ_per_mol": {"the rest": -1, "the ligand": 0}}, "ceilings_on_the_rate": {"method": "A rough ceiling, as no path was searched: the equilibrium constant, times the rate at which the two products would rejoin if every collision of hard spheres 5 Å across did so, and at most kT/h. A barrier to rejoining, a change of spin or the need to line up makes the real rate lower, perhaps by powers of ten. It's the forward rate alone, in the high-pressure limit, so a small molecule at a reactor's pressure can be far slower, and a surface far faster. The rates aren't checked against measurements, and an error of 10 kJ/mol changes one 8-fold at 300 °C. The methods share their entropies, whose error can be tenfold too, and isn't in the spread.", "200 °C": {"log10_of_the_rate_per_s": {"ωB97M-V": -11.2, "PBE0-D3(BJ)": -11.2, "r²SCAN-D4": -10.0, "ωB97M(2)": -12.6, "CCSD(T)": -12.0}, "spread_across_methods_in_powers_of_ten": 2.6, "in_ωB97M-V": {"set_by": "the products' parting", "ΔH_kJ_per_mol": 262, "log10_of_the_prefactor_of_exp(−ΔH/RT)_per_s": 17.7}}, "300 °C": {"log10_of_the_rate_per_s": {"ωB97M-V": -6.2, "PBE0-D3(BJ)": -6.1, "r²SCAN-D4": -5.1, "ωB97M(2)": -7.3, "CCSD(T)": -6.8}, "spread_across_methods_in_powers_of_ten": 2.2, "in_ωB97M-V": {"set_by": "the products' parting", "ΔH_kJ_per_mol": 262, "log10_of_the_prefactor_of_exp(−ΔH/RT)_per_s": 17.7}}, "400 °C": {"log10_of_the_rate_per_s": {"ωB97M-V": -2.6, "PBE0-D3(BJ)": -2.6, "r²SCAN-D4": -1.7, "ωB97M(2)": -3.5, "CCSD(T)": -3.1}, "spread_across_methods_in_powers_of_ten": 1.8, "in_ωB97M-V": {"set_by": "the products' parting", "ΔH_kJ_per_mol": 262, "log10_of_the_prefactor_of_exp(−ΔH/RT)_per_s": 17.7}}}, "species": [{"species": "SiI4", "name": "silicon tetraiodide", "formula": "I4Si", "spin": "singlet", "starts_relaxed": {"by the learned potential": 16, "by DFT, until clearly higher": 3}, "in_PBE0-D3(BJ)": {"bonds_to_the_centre": [{"ligand": "I", "count": 4, "distances_Å": {"Si–I": 2.431}, "bond_order": 0.96, "relaxed_force_constant_N_per_m": 180, "ligand's_intrinsic_charge_e": -0.11}], "angles_degrees": {"I–Si–I": [109, 110]}, "centre's_charge_e": {"intrinsic": 0.43, "Bader": 2.06}, "dipole_moment_D": 0.0, "highest_filled_level_eV": -7.71, "orbital_gap_eV": 5.07, "zero_point_energy_kJ_per_mol": 10.8, "entropy_at_298_K_J_per_mol_K": 401, "strongest_harmonic_infrared_bands_[cm⁻¹,km/mol]": [[412, 295]], "atoms_Å": "Si 0.000 0.000 0.000; I -1.613 -1.079 -1.464; I 2.185 0.000 -1.063; I -0.695 2.290 0.425; I 0.121 -1.213 2.103"}}, {"species": "SiI3", "name": "silicon triiodide", "formula": "I3Si", "spin": "doublet", "⟨S²⟩_in_ωB97M-V": 0.755, "starts_relaxed": {"by the learned potential": 16, "by DFT, until clearly higher": 3}, "in_PBE0-D3(BJ)": {"bonds_to_the_centre": [{"ligand": "I", "count": 3, "distances_Å": {"Si–I": 2.445}, "bond_order": 1.05, "relaxed_force_constant_N_per_m": 167, "ligand's_intrinsic_charge_e": -0.1}], "angles_degrees": {"I–Si–I": [111]}, "centre's_charge_e": {"intrinsic": 0.29, "Bader": 1.45}, "centre's_intrinsic_spin_population": 0.61, "dipole_moment_D": 0.14, "highest_filled_level_eV": -6.54, "orbital_gap_eV": 2.72, "zero_point_energy_kJ_per_mol": 7.8, "entropy_at_298_K_J_per_mol_K": 375, "strongest_harmonic_infrared_bands_[cm⁻¹,km/mol]": [[268, 2], [397, 209]], "atoms_Å": "Si 0.000 0.000 0.000; I -1.615 1.166 1.418; I 0.005 0.940 -2.258; I 2.238 0.103 0.980"}}, {"species": "I", "name": "iodine atom", "formula": "I", "smiles": "[I]", "spin": "doublet", "⟨S²⟩_in_ωB97M-V": 0.753}], "run_times": ["search over shapes, conformers and spins, with the learned potential OrbMol-v2, 2 runs (4 to 5 atoms): 18 to 26 s each on 4 vCPUs (AMD EPYC).", "PBE0-D3(BJ) relaxations and vibrations, in the DFT code (5 atoms): 458 s on 8 vCPUs (AMD EPYC).", "single points in four functionals, with PBE0's charges and bond orders, in the DFT code (5 atoms): 102 s on 8 vCPUs (AMD EPYC).", "PBE0-D3(BJ) relaxations and vibrations, in the DFT code, 2 runs (1 to 4 atoms): 6 to 663 s each on 4 vCPUs (AMD EPYC).", "single points in four functionals, with PBE0's charges and bond orders, in the DFT code, 2 runs (1 to 4 atoms): 7 to 134 s each on 4 vCPUs (AMD EPYC).", "PBE0 single points without and with spin–orbit coupling, in the DFT code, 3 runs (1 to 5 atoms): 4 to 58 s each on 4 vCPUs (AMD EPYC).", "CCSD(T) in a triple-zeta basis, and MP2 in a quadruple-zeta one, in the DFT code, 2 runs (4 to 5 atoms): 72 to 94 s each on 16 vCPUs (AMD EPYC).", "CCSD(T) in a triple-zeta basis, and MP2 in a quadruple-zeta one, in the DFT code (1 atoms): 5 s on 4 vCPUs (AMD EPYC).", "PBE0-D3(BJ) single points of the two unrelaxed fragments, in the DFT code (4 atoms): 26 s on 4 vCPUs (AMD EPYC)."]}